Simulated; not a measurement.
{"formula": "Ba4CuZn2Si20", "space_group": "Ama2", "property": "relaxed structure and formation energy", "method": {"name": "r²SCAN", "program": "dft", "known_error": "On alloys and other crystals with few anions or none in our tests, it missed measured formation enthalpies by 0.05 eV per atom and volumes by 1.5% on average. Its competing phases and elements may have used any of our builds. Put on one zero, their energies agreed within 0.13 meV per atom in nine of ten, but about one magnetic run in fifty ended in another state."}, "notes": ["A learned potential took the relaxation's first steps, and DFT finished it. No distortion of lower symmetry was looked for, except any that an order of spins or orbitals brings, so the crystal may be unstable against one.", "The hull is built from a list of measured and predicted phases of these elements, in the same method. Most of those were relaxed by a learned potential and then loosely by DFT, which in a few left the potential's cell as it was.", "In our tests the cohesive energies of 22 transition metals missed by 0.4 eV per atom on average, and a compound carries its elements' errors in proportion.", "The states at the Fermi level are averaged over about 0.1 eV.", "A label such as Ba1 counts that element's sites, in the structure's order.", "The formation energy is relative to bcc Ba, fcc Cu, hcp Zn and diamond Si.", "Our list of phases has no other structure of this formula, so none was compared."], "structure": {"cell": {"a": 10.405, "b": 14.693, "c": 14.694}, "sites": [["Ba", "4a", 0, 0, 0], ["Ba", "4b", 0.25, 0.124, 0.3654], ["Ba", "4b", 0.25, 0.251, 0.7451], ["Ba", "4b", 0.25, 0.3703, 0.1191], ["Cu", "4b", 0.25, 0.1251, 0.1202], ["Zn", "4a", 0, 0, 0.4953], ["Zn", "4b", 0.25, 0.3751, 0.37], ["Si", "4b", 0.25, 0.04, 0.8407], ["Si", "4b", 0.25, 0.1555, 0.9624], ["Si", "4b", 0.25, 0.3451, 0.5351], ["Si", "4b", 0.25, 0.4674, 0.6514], ["Si", "8c", 0.0552, 0.3074, 0.3024], ["Si", "8c", 0.0612, 0.1884, 0.1834], ["Si", "8c", 0.0661, 0.066, 0.7458], ["Si", "8c", 0.066, 0.2504, 0.561], ["Si", "8c", 0.0657, 0.4341, 0.7447], ["Si", "8c", 0.0659, 0.2491, 0.9291], ["Si", "8c", 0.1329, 0.0974, 0.5926], ["Si", "8c", 0.1322, 0.4022, 0.8975]], "relaxed_in": "r²SCAN", "before_relaxation": {"source": "a guess, made by putting other elements into another crystal's structure, and relaxing or resizing it with learned potentials", "space_group": "Ama2", "cell": {"a": 10.382, "b": 14.656, "c": 14.666}, "sites": [["Ba", "4a", 0, 0, 0], ["Ba", "4b", 0.25, 0.1229, 0.3554], ["Ba", "4b", 0.25, 0.2497, 0.7409], ["Ba", "4b", 0.25, 0.3645, 0.1135], ["Cu", "4b", 0.25, 0.1242, 0.1162], ["Zn", "4a", 0, 0, 0.4909], ["Zn", "4b", 0.25, 0.3748, 0.3661], ["Si", "4b", 0.25, 0.0396, 0.8361], ["Si", "4b", 0.25, 0.1547, 0.9569], ["Si", "4b", 0.25, 0.3443, 0.5312], ["Si", "4b", 0.25, 0.465, 0.6478], ["Si", "8c", 0.054, 0.308, 0.299], ["Si", "8c", 0.0587, 0.1894, 0.1805], ["Si", "8c", 0.0664, 0.0659, 0.7412], ["Si", "8c", 0.0657, 0.2502, 0.5574], ["Si", "8c", 0.066, 0.4338, 0.741], ["Si", "8c", 0.0668, 0.2489, 0.9254], ["Si", "8c", 0.133, 0.0971, 0.5884], ["Si", "8c", 0.1325, 0.4016, 0.8934]]}}, "values": {"formation_energy_eV_per_atom": -0.266, "energy_above_hull_meV_per_atom": 0, "cohesive_energy_eV_per_atom": 4.28, "band_gap_eV": 0.0, "states_at_fermi_level_per_eV_per_atom": 0.18, "unenhanced_sommerfeld_coefficient_mJ_per_K2_per_mol_of_atoms": 0.43, "density_g_per_cm3": 3.86, "volume_Å3_per_atom": 20.8, "magnetic_order": "none", "dimensions_of_bonding": 3, "is_polar": true, "nearest_neighbours_Å": {"Cu–Si": 2.36, "Si–Si": 2.37, "Zn–Si": 2.45, "Ba–Si": 3.3}, "neighbours": {"Ba1": "18 Si at 3.46 to 3.92 Å, 2 Cu at 3.64 Å and 2 Zn at 3.71 Å [2 more Si at 4.09 Å]", "Ba2 and Ba4": "20 Si at 3.45 to 4.10 Å, 1 Cu at 3.60 Å and 3 Zn at 3.69 to 3.70 Å", "Ba3": "20 Si at 3.30 to 3.49 Å", "Cu": "4 Si at 2.36 Å and 4 Ba (2 at 3.60 and 2 at 3.64 Å)", "Zn1 and Zn2": "4 Si at 2.45 to 2.47 Å and 4 Ba at 3.69 to 3.71 Å", "Si1, Si3 and Si5": "3 Si at 2.40 to 2.48 Å, 1 Zn at 2.46 to 2.47 Å and 3 Ba at 3.38 to 3.55 Å [1 more Ba at 4.09 to 4.10 Å]", "Si2": "1 Cu at 2.36 Å, 3 Si (2 at 2.41 and 1 at 2.47 Å) and 4 Ba (1 at 3.49, 2 at 3.51 and 1 at 3.91 Å) [5 more Si at 3.83 to 3.92 Å]", "Si4 and Si6": "1 Cu at 2.36 Å, 3 Si at 2.41 to 2.48 Å and 4 Ba (3 at 3.45 to 3.48 and 1 at 3.90 to 3.92 Å) [more Si from 3.82 Å]", "Si7": "4 Si (1 at 2.38 and 3 at 2.40 Å), 4 Ba (1 at 3.32, 1 at 3.89 and 2 at 3.92 Å) and 3 Zn (2 at 3.86 and 1 at 3.87 Å) [7 more Si at 3.81 to 3.90 Å]", "Si8 and Si10": "4 Si at 2.37 to 2.41 Å, 4 Ba (1 at 3.31 and 3 at 3.83 to 3.92 Å), 2 Zn at 3.86 to 3.87 Å and 1 Cu at 3.86 Å [8 more Si at 3.81 to 3.89 Å]", "Si9": "4 Si (1 at 2.37, 1 at 2.40 and 2 at 2.41 Å) and 4 Ba (1 at 3.30 and 3 at 3.79 to 3.83 Å) [9 more Si at 3.82 to 3.89 Å]", "Si11 and Si12": "3 Si at 2.40 to 2.45 Å, 1 Zn at 2.45 Å and 4 Ba (3 at 3.38 to 3.58 and 1 at 4.02 to 4.03 Å) [10 more Si at 3.88 to 3.98 Å]"}, "lowest_mixture_of_other_formulas": [{"formula": "Si", "share_of_atoms": 0.337}, {"formula": "Ba4Cu3Si20", "space_group": "Pm-3n", "share_of_atoms": 0.333, "formation_energy_eV_per_atom": -0.246, "structure_is_from": "the Materials Project"}, {"formula": "Ba2ZnSi3", "space_group": "Fmmm", "share_of_atoms": 0.247, "formation_energy_eV_per_atom": -0.501, "structure_is_from": "Alexandria"}, {"formula": "BaZn2Si2", "space_group": "I4/mmm", "share_of_atoms": 0.082, "formation_energy_eV_per_atom": -0.352, "structure_is_from": "the Materials Project"}], "energy_above_that_mixture_meV_per_atom": -31}, "notes_on_the_results": {"notes": ["The relaxed crystal is itself among the listed phases, one built by analogy with a form of Ba₄CuZn₂Ge₂₀.", "No moments survive from a start with parallel spins."]}, "run_times": {"relaxation_and_ground_state": ["The learned potential PET-MAD, first guess at the structure, which DFT may not use (54 atoms): 11 s on 4 vCPUs (Intel Xeon).", "r²SCAN single point, 4 runs (54 atoms): from 16 s (32 k-points, light settings) to 40 s (96 k-points) on 16 vCPUs (AMD EPYC), summing to 1.7 min.", "r²SCAN relaxation (54 atoms, 36 k-points, 5 steps): 36 s on 16 vCPUs (AMD EPYC).", "r²SCAN single point with band energies (54 atoms, 48 k-points, bands at 65 k-points): 75 s on 16 vCPUs (AMD EPYC).", "Together these used 58 vCPU-minutes."]}}